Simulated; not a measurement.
{"material": "amorphous Ge₄₃Se₅₇", "family": "selector and phase-change alloys", "design": {"base": "Ge", "second": "Se", "second_percent": 57, "third": null, "third_percent": 0, "fourth": null, "fourth_percent": 0}, "nominal_atomic_percent": {"Ge": 43.0, "Se": 57.0}, "method": "One cell of this glass, which learned potentials quenched from the melt and DFT then relaxed. One cell's values scatter about the glass's. The melts were cooled under a load, which was chosen to bring six trial glasses near their measured densities. So fast a quench leaves more disorder than a real glass has, and the composition may really crystallise or unmix. VASP then calculated the cells in r²SCAN+rVV10 at one k-point, without spin. A learned potential proposes how the ions follow a strain or a field, and directions in which it slides are pinned. That can leave one cell's modulus a fifth too high. The moduli are Voigt's averages, an upper bound. Neighbours are counted within 0.4 Å of the sum of their covalent radii but not across four-membered rings, and their means are over the atoms. The mean bond length averages each kind of bond's median. The formation energy is from the elements' crystals and molecules, with no correction. The electrons' responses are plain r²SCAN's. The spectrum is of independent electrons on a finer mesh, with the empty bands raised by HSE06's shift. Tauc's line is fitted where α is 100,000 to 400,000 per cm. The index is at 1550 nm, from that spectrum alone. The index leaves out the defects' absorption, below the Tauc gap or under 0.25 eV in r²SCAN. A nearly gapless cell's index can be a fifth from the others'.", "check_against_measurements": {"summary": "Against measurements on chalcogenide films and glasses, this method's mean error, and its root-mean-square error in a change, were: density 3% low and 4% (32 cases, and 1 with no value); Young's modulus 14% low and 20% (32 cases); index 7% high and 11% (18 cases); dielectric constant κ 4% high and 24% (8 cases, and 2 with no value); Tauc gap 22% low and 29% (27 cases). Over amorphous materials of all sorts, they were 1% high and 2% for 50 bond lengths, and 1% high and 13% for 53 coordination numbers. Between like materials the Tauc gap did no better than predicting no change. There were too few cases to judge dielectric constant κ. No formation energy or thermal conductivity was compared.", "properties": {"density": {"bar": "met", "least_change_taken_as_resolved": "10%"}, "Young's modulus": {"bar": "missed, with an error in a change of 20%, against a bar of 13% and 44% for predicting no change", "least_change_taken_as_resolved": "22%"}, "refractive index": {"bar": "missed, with an error in a change of 11%, against a bar of 3.5% and 22% for predicting no change", "least_change_taken_as_resolved": "13%"}, "mean bond length": {"bar": "missed, with an error in a change of 2.7% among films, against a bar of 2% and 22% for predicting no change", "least_change_taken_as_resolved": "4%"}, "mean coordination number": {"bar": "missed, with an error in a change of 13% (15% among films), against a bar of 10% and 69% for predicting no change", "least_change_taken_as_resolved": "17%"}}, "failed": {"Tauc gap, between like materials": "an error in a change of 29%, against a bar of 9% and 24% for predicting no change"}}, "atoms_in_the_cell": {"Ge": 43, "Se": 57}, "density_g_per_cm3": 4.615, "youngs_modulus_gpa": 23.902, "mean_coordination": 2.88, "mean_bond_length_angstrom": 2.427, "formation_energy_ev_per_atom": -0.165, "static_dielectric_constant": 14.511, "refractive_index": 2.98, "tauc_gap_ev": 1.303, "bulk_modulus_gpa": 17.389, "shear_modulus_gpa": 9.403, "electronic_dielectric_constant": 8.38, "hse06_gap_between_levels_at_gamma_ev": 1.376, "failures": [], "structure_from_the_learned_potential": {"cubic_cell_side_angstrom": 13.862, "positions_angstrom": {"Ge": [[11.413, 0.949, 9.562], [4.894, 2.58, 12.718], [6.024, 6.478, 2.338], [11.843, 11.83, 7.145], [4.66, 11.722, 5.754], [0.693, 4.896, 7.707], [3.473, 7.661, 1.033], [11.812, 8.895, 2.404], [10.014, 13.307, 12.939], [6.001, 6.293, 12.707], [4.409, 2.443, 1.418], [7.636, 12.824, 3.9], [2.192, 1.9, 10.004], [10.553, 1.676, 2.972], [12.781, 7.113, 9.661], [6.584, 8.27, 7.78], [11.38, 4.438, 12.76], [12.08, 5.148, 2.339], [10.216, 8.893, 8.144], [12.919, 6.305, 13.105], [12.261, 2.22, 13.394], [6.031, 9.003, 12.527], [7.856, 3.138, 11.24], [0.893, 12.466, 9.282], [8.362, 11.779, 6.761], [6.468, 5.123, 5.624], [2.933, 10.487, 10.568], [1.47, 12.581, 5.374], [11.783, 13.754, 5.613], [7.179, 13.747, 11.697], [6.085, 0.807, 6.335], [9.272, 7.512, 13.749], [4.072, 8.202, 5.042], [2.214, 13.838, 2.569], [1.719, 9.734, 3.4], [3.361, 8.221, 9.341], [8.208, 2.019, 5.771], [9.743, 4.743, 10.982], [3.112, 13.296, 12.673], [11.122, 5.374, 9.014], [8.97, 10.793, 1.0], [0.718, 1.78, 0.247], [3.766, 3.782, 6.287]], "Se": [[0.093, 11.399, 3.672], [4.284, 13.827, 0.986], [1.535, 4.135, 5.585], [5.694, 4.322, 11.059], [6.926, 10.608, 5.025], [11.109, 11.633, 0.421], [11.747, 9.224, 9.911], [0.053, 0.802, 8.92], [5.234, 3.517, 4.374], [0.62, 13.343, 0.733], [0.091, 0.77, 5.367], [8.395, 9.9, 12.659], [0.541, 6.851, 11.37], [3.727, 6.075, 2.812], [3.95, 10.496, 3.57], [2.353, 4.341, 9.277], [12.187, 0.291, 11.931], [10.214, 1.53, 0.615], [0.241, 5.409, 1.084], [1.583, 8.011, 4.944], [10.333, 1.451, 6.709], [6.788, 4.916, 0.788], [0.257, 7.242, 7.711], [10.164, 4.926, 0.897], [5.705, 7.922, 10.081], [7.489, 6.697, 4.2], [4.714, 5.836, 7.056], [3.219, 12.413, 9.077], [12.452, 3.77, 7.84], [4.401, 9.474, 7.367], [11.729, 8.298, 13.684], [10.889, 12.384, 9.238], [12.415, 3.048, 3.487], [10.978, 9.881, 6.114], [8.073, 4.062, 7.002], [1.593, 9.076, 1.086], [6.397, 12.916, 7.878], [8.179, 10.085, 8.696], [7.31, 1.947, 13.295], [0.28, 11.166, 7.349], [1.62, 2.932, 12.245], [8.136, 1.311, 9.836], [0.638, 11.117, 11.196], [4.739, 0.756, 11.152], [9.3, 9.115, 2.592], [4.397, 1.927, 7.618], [8.942, 6.891, 11.287], [4.199, 11.024, 12.541], [7.293, 12.354, 1.471], [3.488, 6.451, 12.891], [5.275, 13.858, 4.249], [9.819, 6.668, 7.451], [10.983, 13.267, 3.454], [1.97, 2.577, 2.149], [11.715, 6.835, 3.868], [5.692, 8.665, 1.387], [8.361, 2.472, 3.442]]}}, "structure_relaxed_by_dft": {"cubic_cell_side_angstrom": 13.999, "positions_angstrom": {"Ge": [[11.512, 0.949, 9.695], [5.036, 2.707, 12.847], [6.066, 6.484, 2.388], [11.953, 11.938, 7.225], [4.701, 11.846, 5.832], [0.708, 4.895, 7.82], [3.533, 7.762, 1.089], [11.944, 8.9, 2.39], [10.112, 13.425, 13.115], [6.069, 6.427, 12.871], [4.492, 2.368, 1.403], [7.692, 12.928, 3.99], [2.156, 1.849, 10.144], [10.698, 1.676, 3.01], [12.922, 7.194, 9.776], [6.623, 8.28, 7.908], [11.502, 4.445, 12.909], [12.142, 5.169, 2.361], [10.329, 8.963, 8.223], [13.0, 6.335, 13.244], [12.4, 2.221, 13.56], [6.05, 9.151, 12.748], [7.97, 3.22, 11.271], [0.894, 12.617, 9.322], [8.443, 11.851, 6.794], [6.551, 5.108, 5.647], [2.953, 10.633, 10.632], [1.42, 12.711, 5.355], [11.866, 13.862, 5.677], [7.126, 13.975, 11.638], [6.184, 0.832, 6.394], [9.284, 7.589, 13.867], [4.211, 8.401, 5.072], [2.276, 13.964, 2.534], [1.733, 9.85, 3.475], [3.408, 8.32, 9.435], [8.334, 1.995, 5.811], [9.884, 4.809, 11.116], [3.038, 13.472, 12.722], [11.277, 5.459, 9.142], [9.094, 10.897, 1.051], [0.758, 1.77, 0.206], [3.815, 3.836, 6.429]], "Se": [[0.038, 11.467, 3.672], [4.319, 13.923, 0.903], [1.571, 4.183, 5.703], [5.813, 4.487, 11.194], [6.939, 10.705, 5.074], [11.228, 11.736, 0.42], [11.872, 9.312, 9.985], [13.993, 0.806, 8.987], [5.233, 3.525, 4.465], [0.632, 13.472, 0.749], [0.023, 0.757, 5.422], [8.472, 9.979, 12.871], [0.51, 6.866, 11.513], [3.751, 6.163, 2.873], [3.938, 10.697, 3.585], [2.414, 4.293, 9.335], [12.296, 0.261, 12.095], [10.356, 1.527, 0.654], [0.184, 5.482, 1.117], [1.715, 8.182, 5.09], [10.469, 1.487, 6.781], [6.78, 4.943, 0.783], [0.26, 7.248, 7.816], [10.248, 4.948, 0.902], [5.745, 8.046, 10.229], [7.609, 6.64, 4.195], [4.836, 5.914, 7.106], [3.23, 12.592, 9.123], [12.574, 3.812, 7.974], [4.493, 9.575, 7.462], [11.786, 8.318, 13.773], [11.015, 12.481, 9.335], [12.567, 3.061, 3.485], [11.119, 9.954, 6.197], [8.191, 4.073, 7.015], [1.629, 9.153, 1.164], [6.53, 13.058, 7.946], [8.265, 10.13, 8.733], [7.428, 1.993, 13.312], [0.272, 11.303, 7.389], [1.544, 2.985, 12.316], [8.143, 1.425, 9.808], [0.632, 11.292, 11.247], [4.749, 0.891, 11.284], [9.432, 9.217, 2.652], [4.497, 1.954, 7.711], [8.992, 6.936, 11.398], [4.154, 11.222, 12.658], [7.443, 12.506, 1.527], [3.539, 6.628, 13.029], [5.359, 13.991, 4.287], [9.882, 6.714, 7.61], [11.098, 13.388, 3.491], [2.02, 2.596, 2.087], [11.777, 6.855, 3.899], [5.79, 8.72, 1.473], [8.47, 2.414, 3.458]]}}, "run_times": ["melt and quench on a learned NEP in LAMMPS, and an anneal on PET-MAD-S 1.6, 6 runs (100 atoms): 814 to 898 s each on 4 vCPUs (Intel Xeon).", "r²SCAN+rVV10 relaxation in VASP, 6 runs (100 atoms): 328 to 1,260 s each on 16 vCPUs (AMD EPYC, Intel Xeon).", "r²SCAN response to a field in VASP, 4 runs (100 atoms): 1,115 to 2,307 s each on 16 vCPUs (AMD EPYC, Intel Xeon).", "r²SCAN+rVV10 force constants in VASP, 4 runs (100 atoms): 398 to 4,824 s each on 16 vCPUs (AMD EPYC, Intel Xeon).", "r²SCAN+rVV10 elastic constants in VASP, 6 runs (100 atoms): 654 to 1,059 s each on 16 vCPUs (AMD EPYC, Intel Xeon).", "HSE06 levels in VASP, 4 runs (100 atoms): 117 to 226 s each on 16 vCPUs (AMD EPYC, Intel Xeon).", "r²SCAN optical spectrum in VASP, 4 runs (100 atoms): 336 to 565 s each on 16 vCPUs (AMD EPYC, Intel Xeon)."]}